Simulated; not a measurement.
{"formula": "MnSc6O12", "space_group": "R-3", "property": "magnetic ground state among collinear orders", "method": {"name": "r²SCAN+U (U = 1.7 eV on Mn)", "program": "dft", "known_error": "On oxides and halides with a U in our tests, it told rightly whether a magnet has a net moment or is an antiferromagnet in 158 of 184, missed measured ordered moments by 0.3 μB on average, and gave an order to 10 of 11 that really have none. Its competing phases and elements may have used any of our builds. Put on one zero, their energies agreed within 0.13 meV per atom in nine of ten, but about one magnetic run in fifty ended in another state."}, "notes": ["The moments are spins alone, and a site's is that within a sphere whose radius is about 0.4 of its atom's shortest bond.", "A label such as O1 counts that element's sites, in the structure's order.", "In our tests on oxides, the gap in r²SCAN with a U missed measured ones by 0.5 eV on average, and was about as often too wide as too narrow."], "caution": "Some of these results are doubtful; see the notes after them.", "structure": {"cell": {"a": 9.135, "c": 8.636}, "sites": [["Mn", "3a", 0, 0, 0], ["Sc", "18f", 0.06, 0.2677, 0.6548], ["O", "18f", 0.0453, 0.225, 0.3982], ["O", "18f", 0.0418, 0.1985, 0.8904]], "relaxed_in": "r²SCAN+U (U = 1.7 eV on Mn)", "starting_structure": "a calculated one from the Alexandria database"}, "values": {"magnetic_order": "ferrimagnetic", "kind_of_order_is_decided_in_this_method": true, "net_moment_μB_per_formula_unit": 2.0, "magnetisation_T": 0.11, "site_moments_μB": {"Mn": [2.65, -2.65], "O1": [0.43, 0.1]}, "list_of_orders_from_another_structure_or_filling": [{"order": "the ground state's order (spins opposed in none of the Mn–Mn pairs at 5.95 Å, none at 6.00 Å and all at 6.07 Å)", "energy_meV_per_magnetic_atom": -4.9}, {"order": "parallel spins", "energy_meV_per_magnetic_atom": 0}, {"order": "spins opposed in none of the Mn–Mn pairs at 5.95 Å, all at 6.00 Å and none at 6.07 Å", "energy_meV_per_magnetic_atom": 12.2}, {"order": "spins opposed in all of the Mn–Mn pairs at 5.95 Å, none at 6.00 Å and none at 6.07 Å", "energy_meV_per_magnetic_atom": 14.9}]}, "ground_state": {"method": "r²SCAN+U", "program": "dft", "energy_above_hull_meV_per_atom": 111}, "notes_on_the_results": {"notes": ["By their coarse meshes of k-points, the list's energies can be several meV off.", "The runs in the list of orders had another structure, spin state or filling of the orbitals than the ground state, so their energies don't measure the coupling of its spins.", "Spins are opposed in 1/3 of the Mn–Mn pairs at 6.01 Å and in 2/3 at 7.81 Å.", "This is the lowest state found from 15 collinear starts. The list's distances and energies, per Mn, are from rougher runs with fewer k-points, on one structure close to the final one. With the two compared states relaxed and with the full k-points, this state lies 4.9 meV per Mn below parallel spins. The list leaves out further states, from +24 up.", "Parallel spins gain 83 meV per Mn on leaving the crystal's symmetry, under which the electrons share a degenerate level's orbitals equally. That comes from filling some of those orbitals rather than others, together with the distortion, and mostly from the filling if the atoms hardly move. The comparison of the orders allows for it.", "A distortion to a lower symmetry strains the crystal by up to 2.1% and shifts atoms by up to 0.08 Å, which is averaged out in the structure that is given.", "The electrons with a U may settle in several states, and this is the lowest that a search found in this cell."]}}